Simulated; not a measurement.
{"formula": "ZnMn2O4", "space_group": "I4_1/amd", "property": "the electronic and static permittivities, Born charges and optical vibrations at Γ", "method": {"name": "the dielectric response, starting from the crystal as relaxed in RPBE", "program": "our DFT code", "run_in": "RPBE", "as_run": ["Our DFT code calculated the response to a field and the vibrations at Γ by perturbation theory in RPBE, for the relaxed crystal, in its magnetic order and averaged over that order's domains."], "by_quantity": ["birefringence: RPBE, of the electrons alone, at long wavelengths; in size", "refractive index: RPBE, of the electrons alone, at long wavelengths"], "in_general": "Perturbation theory gives the electronic permittivity and, except in most magnets, the Born charges. Where it can't take the ground state's functional, another stands in. Harmonic vibrations give the ions' part. Against measurements, r²SCAN's electronic permittivity was typically 5% off (HSE06's 2%), at worst 31% high or 66% low, and the top frequency 3%. Across 120 crystals, r²SCAN's static permittivity was typically 4% off below 20, and 21% above. Our DFT code gives the electrons' response and force constants. A repeat uses VASP. Our own scripts take slopes where runs give only forces or Berry phases, impose symmetry and sum rules, find the modes, and apply Gonze and Lee's formulas.", "caveats": ["In our tests r²SCAN's ε∞ was 7% above measurement in GaAs, but 29% in Cu₂O, whose band edge has d states."]}, "notes": ["Our DFT code calculated the response to a field and the vibrations at Γ by perturbation theory in RPBE, for the relaxed crystal, in its magnetic order and averaged over that order's domains."], "caution": "Some of these results are doubtful; see the notes after them.", "structure": {"origin_choice": 2, "cell": {"a": 5.775, "c": 9.697}, "sites": [["Zn", "4a", 0, 0.75, 0.125], ["Mn", "8d", 0, 0, 0.5], ["O", "16h", 0, 0.026, 0.2527]], "relaxed_in": "RPBE", "starting_structure": "a measured one from the Crystallography Open Database"}, "values": {"electronic_permittivity": 6.27, "static_permittivity": 14.7, "refractive_index": 2.503, "birefringence": 0.217, "lowest_optical_vibration_at_Γ_in_cm⁻¹": 114, "highest_vibration_at_Γ_without_the_longitudinal_shift_in_cm⁻¹": 622, "highest_vibration_at_Γ_with_the_longitudinal_shift_in_cm⁻¹": 655}, "notes_on_the_results": {"notes": ["Electronic permittivity ε∞, with the ions held: 6.62 in the plane of a and b and 5.55 along c, with a mean of 6.27. Well below the gap and above the vibrations, the mean gives a refractive index of 2.503, and the birefringence is 0.217, with the lower index for a field along c. In RPBE, whose gaps are usually too narrow, the least direct gap is only 1.18 eV, so the index and the figures that follow from it may be too large. In our tests r²SCAN's ε∞ was 7% above measurement in GaAs, but 29% in Cu₂O, whose band edge has d states.", "Born charges in e, as means over directions: Zn +2.47, Mn +3.08 (principal values +2.10, +2.25 and +4.90), O −2.16 (principal values −2.71, −2.21 and −1.56).", "Static permittivity, with the ions free and the cell held: 14.3 in the plane of a and b and 15.5 along c, with a mean of 14.7. Of the 8.41 that the ions add to the mean, 3.06 comes from the vibration at 458 cm⁻¹ (kinetic energy 67% O and 33% Mn), 2.77 from that at 234 cm⁻¹ (73% O, 16% Mn and 11% Zn) and 0.96 from that at 202 cm⁻¹ (53% O, 26% Mn and 21% Zn). The lowest vibration that adds 0.1 or more is at 114 cm⁻¹ (77% Mn, 13% O and 10% Zn), and adds 0.12. The polar vibrations' mean frequency, weighted by what each adds and taken over inverse squares, is 250 cm⁻¹.", "Optical vibrations at Γ, without the longitudinal shift, run from 114 to 622 cm⁻¹, and number 39. The lowest one's kinetic energy is 77% Mn, 13% O and 10% Zn, and the highest one's 100% O. With the field that a long polar wave brings, the highest frequency in any direction is 655 cm⁻¹, and that vibration's kinetic energy is 70% O and 29% Mn."], "on_the_method": {"caveats": ["In RPBE, whose gaps are usually too narrow, the least direct gap is only 1.18 eV, so the index and the figures that follow from it may be too large."]}}, "run_times": {"this_calculation": ["Our DFT code, RPBE DFPT Γ-point phonons, permittivity and Born charges with their ground state (14 atoms, 128 k-points, 128-point k-mesh for the field's response in a reduced basis, spin-polarised): 6.3 min on 16 vCPUs (AMD EPYC)."]}}